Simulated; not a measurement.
{"formula": "Sb2O3", "space_group": "Fd-3m", "property": "relaxed structure and ground state", "method": {"name": "SCAN", "program": "VASP 6.6.1", "in_general": "The crystal is relaxed with density functional theory in VASP, a plane-wave PAW code, using SCAN, a meta-GGA functional, with spin. DFT starts from a learned potential's guess (PET-MAD or PET-OMat) where that lies near the starting structure, and from the starting structure too where the guess goes far. A few collinear magnetic orders are tried wherever a moment survives, and the relaxation keeps the starting symmetry unless such an order lowers it. All this is at 0 K, for perfectly ordered crystals, without zero-point energy, spin–orbit coupling, a Hubbard U or long-range dispersion forces. VASP gives the energies, forces and stresses, and our own optimiser moves the atoms and the cell, with the stress corrected for the finite cutoff."}, "structure": {"origin_choice": 2, "cell": {"a": 11.248}, "sites": [["Sb", "32e", 0.239, 0.239, 0.239], ["O", "48f", 0.3105, 0.125, 0.125]], "relaxed_in": "SCAN", "starting_structure": "a measured one from the Crystallography Open Database", "before_relaxation": {"space_group": "Fd-3m", "origin_choice": 2, "cell": {"a": 11.152}, "sites": [["Sb", "32e", 0.2397, 0.2397, 0.2397], ["O", "48f", 0.3113, 0.125, 0.125]]}}, "values": {"volume_Å3_per_atom": 17.79, "density_g_per_cm3": 5.44, "formation_energy_eV_per_atom": -1.32, "band_gap_eV": 3.58, "least_direct_gap_eV": 3.79, "magnetic_order": "none"}, "measured": ["Measured at an unlisted temperature: a = 11.152 Å (Svensson, Acta Crystallographica B, 1975; COD 9007609). The relaxed volume is 2.6% larger. In the measured cell, the relaxed fractional coordinates put every atom within 0.02 Å of its measured place."], "notes_on_the_results": {"notes": ["Relaxed Sb₂O₃: space group Fd-3m, 20 atoms in the primitive cell, 17.79 Å³ per atom, 5.44 g/cm³", "Neighbours: Sb has 3 O at 1.98 Å [SbO₃ trigonal pyramid]. O has 2 Sb at 1.98 Å (132° apart). The shortest Sb–Sb distance is 3.63 Å.", "The strongest bonds, judged by their lengths, form separate Sb₄O₆ groups, and the shortest contact between those is Sb–O at 2.95 Å.", "Formation energy: −1.320 eV per atom, from rhombohedral Sb (space group R-3m) and O₂ molecules.", "Magnetism: no moments survive from a start with parallel spins.", "Band gap (SCAN): 3.58 eV, indirect, from a point near k = (0.67, 0.67, 0) to Γ. The least direct gap is 3.79 eV, at a point near k = (0.22, 0, 0). Here k is in the reciprocal axes of the conventional cell."]}, "run_times": {"this_calculation": ["VASP, SCAN single point (20 atoms, 16 k-points, spin-polarised, light settings): 5.2 min on 4 vCPUs (AMD EPYC).", "The learned potential PET-OMat, finite-difference Hessian to precondition DFT's relaxation, 2 runs (20 atoms): 10 to 13 s each on 4 vCPUs.", "VASP, SCAN relaxation (20 atoms, 16 k-points, 3 steps): 9.0 min on 4 vCPUs (AMD EPYC).", "VASP, SCAN relaxation (20 atoms, 4×4×4 k-mesh, 3 steps): 8.9 min on 16 vCPUs (AMD EPYC).", "VASP, SCAN single point with band energies, 2 runs (20 atoms, 3×3×3 k-mesh): 12 min (bands at 19 k-points) and 21 min (bands at 39 k-points) on 4 vCPUs (AMD EPYC).", "Together these used 5.5 vCPU-hours."]}}